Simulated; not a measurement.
{"formula": "CoGa2Se4", "space_group": "P-3m1", "property": "band gap", "method": {"name": "HSE06, without phonons or spin–orbit coupling", "program": "dft", "known_error": "In our tests HSE06 and r²SCAN disagreed on which magnets are half-metals, as on Co₂MnSi and Co₂FeSi, and we have no test of one spin's gap against measurement."}, "notes": ["HSE06 exaggerates a metal's splitting of the spins, and can make a half-metal of one that really has no such gap, or no moments.", "The calculation keeps the crystal's symmetry, so it could miss a gap that needs orbitals or charges to order, or atoms to pair.", "The remaining notes are on the crystal's structure and ground state.", "Without a U, r²SCAN+rVV10 can turn an insulating sulfide or selenide with moments into a metal, as r²SCAN did GaV₄S₈ in our tests, though most such metals had no gap in HSE06 either.", "r²SCAN+rVV10 can give a metal moments that are too large, or that the real one lacks, and can choose the wrong order."], "caution": "The crystal's structure or ground state is in some doubt; see the notes after the results.", "structure": {"cell": {"a": 3.76, "c": 12.634}, "sites": [["Co", "1a", 0, 0, 0], ["Ga", "2d", "1/3", "2/3", 0.2801], ["Se", "2d", "1/3", "2/3", 0.0931], ["Se", "2d", "1/3", "2/3", 0.6299]], "relaxed_in": "r²SCAN+rVV10", "starting_structure": "a calculated one, made by putting other elements into a structure from the Materials Project or the Crystallography Open Database and relaxing it with the learned potential PET-OMat"}, "values": {"band_gap_eV": 0.0, "gap_of_one_spin_eV": 2.04}, "ground_state": {"method": "r²SCAN+rVV10", "program": "dft", "energy_above_hull_meV_per_atom": 31, "band_gap_eV": 0.0, "magnetic_order": "ferromagnetic", "kind_of_order_is_decided_in_this_method": false}, "notes_on_the_results": {"notes": ["It is a half-metal in HSE06: the minority spin has a gap of 2.04 eV, with the Fermi level about 1.1 eV above the gap's lower edge.", "In r²SCAN+rVV10 it is a half-metal too.", "The remaining notes are on the crystal's structure and ground state.", "The crystal lies 31 meV per atom above another structure of this formula, one built by analogy with a form of MnGa₂Se₄, in space group I-4.", "The magnetic order is undecided, since the lowest states are too close to rank with confidence.", "The Co ions lie on a symmetry axis and, by a rough count from the net moment, may have their d level partly filled, and no run started from a Jahn–Teller distortion that alternates from ion to ion. So r²SCAN+rVV10 could have missed a gap that needs such a distortion, or an order of the orbitals or charges."]}, "run_times": {"this_property": ["HSE06 single point with band energies, 2 runs (7 atoms, 144 k-points, bands at 5 k-points, spin-polarised): 3.4 to 3.5 min each on 16 vCPUs (AMD EPYC).", "PBEsol+U single point, 6 runs (7 atoms, 36 k-points, spin-polarised): 3 to 7 s each on 4 vCPUs, summing to 34 s.", "PBEsol+U search for the lowest filling of the orbitals (7 atoms, 36 k-points, spin-polarised, light settings): 6 s on 4 vCPUs (AMD EPYC).", "Together these used 1.9 vCPU-hours."]}}